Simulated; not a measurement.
{"formula": "La2ScRh3Ge4", "space_group": "P-4m2", "property": "Bader charges", "method": {"name": "r²SCAN, with Bader's analysis of the density", "program": "our DFT code", "known_error": "In our tests on over 100 crystals, our DFT code's and VASP's mean charges of an element differed by 0.01 e in the median, and by about 0.3 e at most, in perchlorates, where our DFT code's match a calculation with all the electrons."}, "notes": ["Sites are numbered by element in the order of the structure's list, and are given only where an element's atoms differ by 0.05 e or more.", "A Bader charge is not an oxidation state: in a salt it's usually smaller, and in an alloy it also counts how the atoms share the space.", "Our own script averages the atoms' charges, and gives any maximum of the density on a bond between two like atoms of a non-metal or metalloid to those atoms.", "Electrons between the atoms, as in an electride, count as an atom's unless the density has a maximum there."], "structure": {"cell": {"a": 4.283, "c": 10.77}, "sites": [["La", "2g", 0, 0.5, 0.2651], ["Sc", "1a", 0, 0, 0], ["Rh", "1b", 0.5, 0.5, 0], ["Rh", "2g", 0, 0.5, 0.6155], ["Ge", "1c", 0.5, 0.5, 0.5], ["Ge", "1d", 0, 0, 0.5], ["Ge", "2g", 0, 0.5, 0.8472]], "relaxed_in": "r²SCAN", "starting_structure": "a calculated one from the Alexandria database"}, "values": {"mean_charges_e": {"La": 1.56, "Sc": 1.52, "Rh": -0.97, "Ge": -0.43}, "charges_of_unlike_sites_e": {"Rh1": -1.03, "Rh2": -0.94, "Ge1": 0.07, "Ge2": 0.09, "Ge3": -0.94}, "mean_basin_volumes_Å3": {"La": 21.6, "Sc": 11.6, "Rh": 21.6, "Ge": 19.5}}, "ground_state": {"method": "r²SCAN", "program": "our DFT code", "energy_above_hull_meV_per_atom": 90, "magnetic_order": "none"}, "run_times": {"this_property": ["Our DFT code, r²SCAN single point with Bader charges (10 atoms, 432 k-points): 54 s on 4 vCPUs (Intel Xeon)."]}}